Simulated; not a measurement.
{"formula": "NdPt", "space_group": "Pnma", "property": "surface energy and work function", "of": {"face": "(2 1 0)", "termination": "Pt, with Nd at 0.13 Å beneath it as cut"}, "method": {"name": "r²SCAN on a slab", "program": "our DFT code", "known_error": "In our r²SCAN tests, work functions were 0.2 eV too low on average and up to 0.7 (37 faces of 16 crystals), and five elements' mean surface energies within 21% of measurement; compounds' are untested."}, "notes": ["The surface stress is rough: in our test on one face of a metal, it went from 0.8 to 1.9 N/m with the mesh and the thickness.", "The cut breaks 17.9 Nd–Pt (3.05 to 3.14 Å), 14.9 Nd–Nd (3.79 to 3.89 Å) and 3.0 Pt–Pt (2.95 Å) bonds per nm², for the two new faces together.", "The slab is bare and stoichiometric. A learned potential (PET-OMat) chose its cut and starting positions, from which r²SCAN relaxed it. A reconstruction may have been missed, and no other thickness was tried.", "The values leave out spin–orbit coupling.", "The remaining notes are on the crystal's structure and ground state.", "Nd is calculated as trivalent, with its 4f electrons held in the core, so their moment and levels are left out. Its PAW file is pslibrary's, regenerated with an added f projector that was set by agreement with VASP.", "The ground state's values with spin–orbit coupling are our DFT code's without it, plus the changes that VASP finds in r²SCAN, since our DFT code can't add it with our PAW files that hold 4f electrons in the core."], "structure": {"cell": {"a": 7.36, "b": 4.58, "c": 5.708}, "sites": [["Nd", "4c", 0.1828, 0.25, 0.1392], ["Pt", "4c", 0.0444, 0.25, 0.6527]], "relaxed_in": "r²SCAN", "starting_structure": "a calculated one from the Materials Project", "slab": {"atoms": 32, "thickness_A": 11.5, "surface_cell": {"a": 5.71, "b": 11.75, "gamma": 90.0}}}, "values": {"surface_energy_J_per_m2": 1.02, "work_function_eV": 3.16, "tensile_surface_stress_averaged_over_directions_N_per_m": 1.2, "outer_atoms_move_out_from_slab_middle_A": {"Pt": -0.21}}, "ground_state": {"method": "r²SCAN", "program": "our DFT code", "energy_above_hull_meV_per_atom": 0, "magnetic_order_without_4f_moments": "none"}, "run_times": {"this_property": ["The learned potential PET-OMat, first guess at the structure, which DFT may not use (8 atoms): 9 s on 4 vCPUs (AMD EPYC).", "The learned potential PET-OMat, screening and relaxations of candidate slabs, 3 runs (at most 112 atoms): from 27 s (1 face) to 2.9 min (13 faces) on 16 vCPUs, summing to 3.9 min.", "Our DFT code, r²SCAN relaxation in a fixed cell (32 atoms, 28 k-points, cell with vacuum, 4 steps): 5 s on one H100 GPU.", "Our DFT code, r²SCAN relaxation in a fixed cell, 3 runs (cell with vacuum): from 25 s (16 atoms, 56 k-points, 4 steps) to 48 s (24 atoms, 40 k-points, 5 steps) on 16 vCPUs (Intel Xeon), summing to 1.8 min.", "Our DFT code, r²SCAN single point, 3 runs: from 41 s (8 atoms, 1,152 k-points) to 2.9 min (32 atoms, 50 k-points, cell with vacuum) on 4 vCPUs, summing to 4.4 min.", "Our DFT code, r²SCAN single point, 4 runs: from 17 s (8 atoms, 1,080 k-points) to 67 s (16 atoms, 120 k-points, cell with vacuum) on 16 vCPUs (Intel Xeon), summing to 2.4 min.", "Together these used 2.5 vCPU-hours and 5 s of an H100.", "These runs were for 4 cuts of its faces together."]}}